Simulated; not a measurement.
{"material": "Na in Au", "family": "solutes and stacking faults in silver and gold", "design": {"metal": "Au", "solute": "Na"}, "subject": "A solute's effect on the intrinsic stacking fault of an fcc metal", "method": "The DFT code: r²SCAN with PAW at 420 eV and Gaussian smearing of 0.2 eV, extrapolated to none. Periodic stacks of six close-packed layers of four atoms, with and without an intrinsic fault, have their atoms relaxed in a fixed cell, on a mesh of 15×15×5 k-points, or 17×17×6 in Cu. A solute's volume comes from the stress in a cube of 108 atoms, which the learned potential PET-OMat relaxes first. It has 6×6×6 k-points, or 3×3×3 where a solute off centre leaves too little symmetry, which moved three solutes' volumes by 0.3 to 0.8 Å³. Solutes from Ti to Co, Nb to Ru and Ta to Os are given a starting spin. If PET-OMat finds that a rattle lowers any stack with the solute, all four start from its rattled minima. Those stacks, and the ones with spin in Ag or Au, have 11×11×4 k-points, or 13×13×5 in Cu.", "check_against_measurements": {"summary": "Six pure metals' faults were compared with the medians of electron microscopy's values (among them Cockayne 1971, Stobbs 1971, Jenkins 1972, Carter 1977, Mills 1989 and Balk 2001), and the ratio between two of them was about 30% off. Five solutes' slopes were 1.6 mJ/m² off for each at.%, against 2.7 for predicting no change: Sn in Ag (Ruff 1967), and in Cu, where ours were all steeper, Al (Carter 1977 and others), Mn (Phil. Mag. A 56, 161, 1987), Zn (Howie 1961) and Ge (J. Phys. Soc. Japan 18 Suppl. II, 118, 1963), the last two being single alloys of 8 to 10 at.% that we set against other studies' pure Cu. A sixth, Mg in Al (Kritzinger 1967), whose measured change is within its own error, was missed by 36. Those slopes took the pure metal as the zero. After tests in thicker stacks the third layer replaced it, and the same five are then 0.95 mJ/m² off, which is no fresh test. Differences between solutes were tested only within Cu, while nothing checks a solute in Au or the added volume.", "properties": {"slope of the stacking-fault energy": {"bar": "missed, with an error of 1.6 mJ/m² on five solutes in Cu and Ag, which is just at the bar and beats the 2.7 of predicting no change, though counting an imprecise measurement in Al would make both about 15, and the slope's zero has since been changed", "least_change_taken_as_resolved": "2.4 mJ/m² per at.%"}}}, "limits": "All is at 0 K. The solute takes the place of a metal atom and lies at random, so it doesn't gather at the fault, and whether it would dissolve or precipitate isn't tested. Each solute has six images of itself two bond lengths away in its layer, with their spins parallel. The third layer is the slope's zero, which leaves out whatever the solute does from afar, as by swelling the lattice. For six solutes in Cu, five of them picked since their third layer lay far from the pure metal's value, stacks of twelve layers gave slopes within 1.0 mJ/m² of these with their own farthest layer as the zero, and within 2.6 with the pure metal as the zero. All four slopes that were checked in Cu were 0.4 to 1.2 mJ/m² too negative, so the sign of a slope smaller than that is unsure. A solute with spin starts from one state in each cell, and no lower one is sought. In the DFT code, another start lowered the unrelaxed stack with the solute beside the fault by 0.04 to 0.06 eV for Ti in Ag, by 0.02 for V in Au, and by under 0.01 for six other pairs. There 0.01 eV is 0.4 mJ/m² in the slope, so the sign of Ti's in Ag is unsure.", "values": [{"property": "volume that one dissolved atom adds", "value": 1.019, "unit": "Å³"}, {"property": "stacking-fault energy of the pure metal", "value": 32.428, "unit": "mJ/m²"}, {"property": "slope of the stacking-fault energy", "value": -0.76, "unit": "mJ/m² per at.%"}], "report": "Au is fcc here, with a = 4.124 Å and a bulk modulus of 153 GPa.\nIn the grain, Na (in place of one Au, 12 neighbours at 2.93 Å and the next at 4.10) changes the volume by +1.02 Å³, or +6% of one Au atom's. The learned potential PET-OMat relaxed that cell, and r²SCAN's forces on it were too small to ask for a further step.\nAt 0 K, the intrinsic stacking fault of pure Au costs 32.4 mJ/m². With Na as a quarter of the first, second or third layer from the fault, it costs 29.4, 31.8 or 35.3. In so thin a stack the solute's images can shift all three alike, so the third is taken as the zero. A random solution has the first two's differences from it on both sides of the fault, so each at.% changes the fault's energy by -0.76 mJ/m².", "cells": [{"cell": "clean grain", "dft_version": "0.2.0", "k_mesh": [6, 6, 6], "energy_eV": -1421658.4147126144, "stress_GPa": [[-0.0061, 0.0, 0.0], [0.0, -0.0061, 0.0], [0.0, 0.0, -0.0061]], "total_site_moment_bohr_magnetons": 0.0, "start_made_by": "the ideal lattice", "start_angstrom": {"symbols": ["Au", "Au", "Au", "Au", "Au", "Au", "Au", "Au", "Au", "Au", "Au", "Au", "Au", "Au", "Au", "Au", "Au", "Au", "Au", "Au", "Au", "Au", "Au", "Au", "Au", "Au", "Au", "Au", "Au", "Au", "Au", "Au", "Au", "Au", "Au", "Au", "Au", "Au", "Au", "Au", "Au", "Au", "Au", "Au", "Au", "Au", "Au", "Au", "Au", "Au", "Au", "Au", "Au", "Au", "Au", "Au", "Au", "Au", "Au", "Au", "Au", "Au", "Au", "Au", "Au", "Au", "Au", "Au", "Au", "Au", "Au", "Au", "Au", "Au", "Au", "Au", "Au", "Au", "Au", "Au", "Au", "Au", "Au", "Au", "Au", "Au", "Au", "Au", "Au", "Au", "Au", "Au", "Au", "Au", "Au", "Au", "Au", "Au", "Au", "Au", "Au", "Au", "Au", "Au", "Au", "Au", "Au", "Au"], "cell": [[12.3729, 0.0, 0.0], [0.0, 12.3729, 0.0], [0.0, 0.0, 12.3729]], "positions": [[0.0, 0.0, 0.0], [0.0, 2.06215, 2.06215], [2.06215, 0.0, 2.06215], [2.06215, 2.06215, 0.0], [0.0, 0.0, 4.1243], [0.0, 2.06215, 6.18645], [2.06215, 0.0, 6.18645], [2.06215, 2.06215, 4.1243], [0.0, 0.0, 8.2486], [0.0, 2.06215, 10.31075], [2.06215, 0.0, 10.31075], [2.06215, 2.06215, 8.2486], [0.0, 4.1243, 0.0], [0.0, 6.18645, 2.06215], [2.06215, 4.1243, 2.06215], [2.06215, 6.18645, 0.0], [0.0, 4.1243, 4.1243], [0.0, 6.18645, 6.18645], [2.06215, 4.1243, 6.18645], [2.06215, 6.18645, 4.1243], [0.0, 4.1243, 8.2486], [0.0, 6.18645, 10.31075], [2.06215, 4.1243, 10.31075], [2.06215, 6.18645, 8.2486], [0.0, 8.2486, 0.0], [0.0, 10.31075, 2.06215], [2.06215, 8.2486, 2.06215], [2.06215, 10.31075, 0.0], [0.0, 8.2486, 4.1243], [0.0, 10.31075, 6.18645], [2.06215, 8.2486, 6.18645], [2.06215, 10.31075, 4.1243], [0.0, 8.2486, 8.2486], [0.0, 10.31075, 10.31075], [2.06215, 8.2486, 10.31075], [2.06215, 10.31075, 8.2486], [4.1243, 0.0, 0.0], [4.1243, 2.06215, 2.06215], [6.18645, 0.0, 2.06215], [6.18645, 2.06215, 0.0], [4.1243, 0.0, 4.1243], [4.1243, 2.06215, 6.18645], [6.18645, 0.0, 6.18645], [6.18645, 2.06215, 4.1243], [4.1243, 0.0, 8.2486], [4.1243, 2.06215, 10.31075], [6.18645, 0.0, 10.31075], [6.18645, 2.06215, 8.2486], [4.1243, 4.1243, 0.0], [4.1243, 6.18645, 2.06215], [6.18645, 4.1243, 2.06215], [6.18645, 6.18645, 0.0], [4.1243, 4.1243, 4.1243], [4.1243, 6.18645, 6.18645], [6.18645, 4.1243, 6.18645], [6.18645, 6.18645, 4.1243], [4.1243, 4.1243, 8.2486], [4.1243, 6.18645, 10.31075], [6.18645, 4.1243, 10.31075], [6.18645, 6.18645, 8.2486], [4.1243, 8.2486, 0.0], [4.1243, 10.31075, 2.06215], [6.18645, 8.2486, 2.06215], [6.18645, 10.31075, 0.0], [4.1243, 8.2486, 4.1243], [4.1243, 10.31075, 6.18645], [6.18645, 8.2486, 6.18645], [6.18645, 10.31075, 4.1243], [4.1243, 8.2486, 8.2486], [4.1243, 10.31075, 10.31075], [6.18645, 8.2486, 10.31075], [6.18645, 10.31075, 8.2486], [8.2486, 0.0, 0.0], [8.2486, 2.06215, 2.06215], [10.31075, 0.0, 2.06215], [10.31075, 2.06215, 0.0], [8.2486, 0.0, 4.1243], [8.2486, 2.06215, 6.18645], [10.31075, 0.0, 6.18645], [10.31075, 2.06215, 4.1243], [8.2486, 0.0, 8.2486], [8.2486, 2.06215, 10.31075], [10.31075, 0.0, 10.31075], [10.31075, 2.06215, 8.2486], [8.2486, 4.1243, 0.0], [8.2486, 6.18645, 2.06215], [10.31075, 4.1243, 2.06215], [10.31075, 6.18645, 0.0], [8.2486, 4.1243, 4.1243], [8.2486, 6.18645, 6.18645], [10.31075, 4.1243, 6.18645], [10.31075, 6.18645, 4.1243], [8.2486, 4.1243, 8.2486], [8.2486, 6.18645, 10.31075], [10.31075, 4.1243, 10.31075], [10.31075, 6.18645, 8.2486], [8.2486, 8.2486, 0.0], [8.2486, 10.31075, 2.06215], [10.31075, 8.2486, 2.06215], [10.31075, 10.31075, 0.0], [8.2486, 8.2486, 4.1243], [8.2486, 10.31075, 6.18645], [10.31075, 8.2486, 6.18645], [10.31075, 10.31075, 4.1243], [8.2486, 8.2486, 8.2486], [8.2486, 10.31075, 10.31075], [10.31075, 8.2486, 10.31075], [10.31075, 10.31075, 8.2486]]}, "relaxed_by_dft_angstrom": {"symbols": ["Au", "Au", "Au", "Au", "Au", "Au", "Au", "Au", "Au", "Au", "Au", "Au", "Au", "Au", "Au", "Au", "Au", "Au", "Au", "Au", "Au", "Au", "Au", "Au", "Au", "Au", "Au", "Au", "Au", "Au", "Au", "Au", "Au", "Au", "Au", "Au", "Au", "Au", "Au", "Au", "Au", "Au", "Au", "Au", "Au", "Au", "Au", "Au", "Au", "Au", "Au", "Au", "Au", "Au", "Au", "Au", "Au", "Au", "Au", "Au", "Au", "Au", "Au", "Au", "Au", "Au", "Au", "Au", "Au", "Au", "Au", "Au", "Au", "Au", "Au", "Au", "Au", "Au", "Au", "Au", "Au", "Au", "Au", "Au", "Au", "Au", "Au", "Au", "Au", "Au", "Au", "Au", "Au", "Au", "Au", "Au", "Au", "Au", "Au", "Au", "Au", "Au", "Au", "Au", "Au", "Au", "Au", "Au"], "cell": [[12.3729, 0.0, 0.0], [0.0, 12.3729, 0.0], [0.0, 0.0, 12.3729]], "positions": [[0.0, 0.0, 0.0], [0.0, 2.06215, 2.06215], [2.06215, 0.0, 2.06215], [2.06215, 2.06215, 0.0], [0.0, 0.0, 4.1243], [0.0, 2.06215, 6.18645], [2.06215, 0.0, 6.18645], [2.06215, 2.06215, 4.1243], [0.0, 0.0, 8.2486], [0.0, 2.06215, 10.31075], [2.06215, 0.0, 10.31075], [2.06215, 2.06215, 8.2486], [0.0, 4.1243, 0.0], [0.0, 6.18645, 2.06215], [2.06215, 4.1243, 2.06215], [2.06215, 6.18645, 0.0], [0.0, 4.1243, 4.1243], [0.0, 6.18645, 6.18645], [2.06215, 4.1243, 6.18645], [2.06215, 6.18645, 4.1243], [0.0, 4.1243, 8.2486], [0.0, 6.18645, 10.31075], [2.06215, 4.1243, 10.31075], [2.06215, 6.18645, 8.2486], [0.0, 8.2486, 0.0], [0.0, 10.31075, 2.06215], [2.06215, 8.2486, 2.06215], [2.06215, 10.31075, 0.0], [0.0, 8.2486, 4.1243], [0.0, 10.31075, 6.18645], [2.06215, 8.2486, 6.18645], [2.06215, 10.31075, 4.1243], [0.0, 8.2486, 8.2486], [0.0, 10.31075, 10.31075], [2.06215, 8.2486, 10.31075], [2.06215, 10.31075, 8.2486], [4.1243, 0.0, 0.0], [4.1243, 2.06215, 2.06215], [6.18645, 0.0, 2.06215], [6.18645, 2.06215, 0.0], [4.1243, 0.0, 4.1243], [4.1243, 2.06215, 6.18645], [6.18645, 0.0, 6.18645], [6.18645, 2.06215, 4.1243], [4.1243, 0.0, 8.2486], [4.1243, 2.06215, 10.31075], [6.18645, 0.0, 10.31075], [6.18645, 2.06215, 8.2486], [4.1243, 4.1243, 0.0], [4.1243, 6.18645, 2.06215], [6.18645, 4.1243, 2.06215], [6.18645, 6.18645, 0.0], [4.1243, 4.1243, 4.1243], [4.1243, 6.18645, 6.18645], [6.18645, 4.1243, 6.18645], [6.18645, 6.18645, 4.1243], [4.1243, 4.1243, 8.2486], [4.1243, 6.18645, 10.31075], [6.18645, 4.1243, 10.31075], [6.18645, 6.18645, 8.2486], [4.1243, 8.2486, 0.0], [4.1243, 10.31075, 2.06215], [6.18645, 8.2486, 2.06215], [6.18645, 10.31075, 0.0], [4.1243, 8.2486, 4.1243], [4.1243, 10.31075, 6.18645], [6.18645, 8.2486, 6.18645], [6.18645, 10.31075, 4.1243], [4.1243, 8.2486, 8.2486], [4.1243, 10.31075, 10.31075], [6.18645, 8.2486, 10.31075], [6.18645, 10.31075, 8.2486], [8.2486, 0.0, 0.0], [8.2486, 2.06215, 2.06215], [10.31075, 0.0, 2.06215], [10.31075, 2.06215, 0.0], [8.2486, 0.0, 4.1243], [8.2486, 2.06215, 6.18645], [10.31075, 0.0, 6.18645], [10.31075, 2.06215, 4.1243], [8.2486, 0.0, 8.2486], [8.2486, 2.06215, 10.31075], [10.31075, 0.0, 10.31075], [10.31075, 2.06215, 8.2486], [8.2486, 4.1243, 0.0], [8.2486, 6.18645, 2.06215], [10.31075, 4.1243, 2.06215], [10.31075, 6.18645, 0.0], [8.2486, 4.1243, 4.1243], [8.2486, 6.18645, 6.18645], [10.31075, 4.1243, 6.18645], [10.31075, 6.18645, 4.1243], [8.2486, 4.1243, 8.2486], [8.2486, 6.18645, 10.31075], [10.31075, 4.1243, 10.31075], [10.31075, 6.18645, 8.2486], [8.2486, 8.2486, 0.0], [8.2486, 10.31075, 2.06215], [10.31075, 8.2486, 2.06215], [10.31075, 10.31075, 0.0], [8.2486, 8.2486, 4.1243], [8.2486, 10.31075, 6.18645], [10.31075, 8.2486, 6.18645], [10.31075, 10.31075, 4.1243], [8.2486, 8.2486, 8.2486], [8.2486, 10.31075, 10.31075], [10.31075, 8.2486, 10.31075], [10.31075, 10.31075, 8.2486]]}}, {"cell": "grain with one Na", "site": "in place of one Au, 12 neighbours at 2.93 Å and the next at 4.10", "energy_from_the_grain_eV": 0.0, "k_mesh": [6, 6, 6], "energy_eV": -1409984.3465790283, "stress_GPa": [[-0.0883, -0.0, -0.0], [-0.0, -0.0883, -0.0], [-0.0, -0.0, -0.0883]], "total_site_moment_bohr_magnetons": 0.0, "start_made_by": "relaxation in the learned potential PET-OMat", "start_angstrom": {"symbols": ["Na", "Au", "Au", "Au", "Au", "Au", "Au", "Au", "Au", "Au", "Au", "Au", "Au", "Au", "Au", "Au", "Au", "Au", "Au", "Au", "Au", "Au", "Au", "Au", "Au", "Au", "Au", "Au", "Au", "Au", "Au", "Au", "Au", "Au", "Au", "Au", "Au", "Au", "Au", "Au", "Au", "Au", "Au", "Au", "Au", "Au", "Au", "Au", "Au", "Au", "Au", "Au", "Au", "Au", "Au", "Au", "Au", "Au", "Au", "Au", "Au", "Au", "Au", "Au", "Au", "Au", "Au", "Au", "Au", "Au", "Au", "Au", "Au", "Au", "Au", "Au", "Au", "Au", "Au", "Au", "Au", "Au", "Au", "Au", "Au", "Au", "Au", "Au", "Au", "Au", "Au", "Au", "Au", "Au", "Au", "Au", "Au", "Au", "Au", "Au", "Au", "Au", "Au", "Au", "Au", "Au", "Au", "Au"], "cell": [[12.3729, 0.0, 0.0], [0.0, 12.3729, 0.0], [0.0, 0.0, 12.3729]], "positions": [[0.001142, 0.002503, 0.005775], [0.001142, 2.071108, 2.07438], [2.069746, 0.002503, 2.07438], [2.069746, 2.071108, 0.005775], [0.001142, 0.002503, 4.105506], [0.001142, 2.056569, 6.192225], [2.055207, 0.002503, 6.192225], [2.06407, 2.065432, 4.130139], [0.001142, 0.002503, 8.278944], [0.001142, 2.071108, 10.310071], [2.069746, 0.002503, 10.310071], [2.06407, 2.065432, 8.254312], [0.001142, 4.102234, 0.005775], [0.001142, 6.188953, 2.059841], [2.06407, 4.126867, 2.068704], [2.055207, 6.188953, 0.005775], [0.001142, 4.141231, 4.144503], [0.001142, 6.188953, 6.192225], [2.065138, 4.12485, 6.192225], [2.065138, 6.188953, 4.128122], [0.001142, 4.141231, 8.239948], [0.001142, 6.188953, 10.324609], [2.06407, 4.126867, 10.315747], [2.065138, 6.188953, 8.256328], [0.001142, 8.275672, 0.005775], [0.001142, 10.306799, 2.07438], [2.06407, 8.25104, 2.068704], [2.069746, 10.306799, 0.005775], [0.001142, 8.236676, 4.144503], [0.001142, 10.321337, 6.192225], [2.065138, 8.253056, 6.192225], [2.06407, 10.312475, 4.130139], [0.001142, 8.236676, 8.239948], [0.001142, 10.306799, 10.310071], [2.06407, 8.25104, 10.315747], [2.06407, 10.312475, 8.254312], [4.100873, 0.002503, 0.005775], [4.125505, 2.065432, 2.068704], [6.187592, 0.002503, 2.059841], [6.187592, 2.056569, 0.005775], [4.139869, 0.002503, 4.144503], [4.123489, 2.0665, 6.192225], [6.187592, 0.002503, 6.192225], [6.187592, 2.0665, 4.128122], [4.139869, 0.002503, 8.239948], [4.125505, 2.065432, 10.315747], [6.187592, 0.002503, 10.324609], [6.187592, 2.0665, 8.256328], [4.139869, 4.141231, 0.005775], [4.123489, 6.188953, 2.069772], [6.187592, 4.12485, 2.069772], [6.187592, 6.188953, 0.005775], [4.125441, 4.126803, 4.130075], [4.125193, 6.188953, 6.192225], [6.187592, 4.126555, 6.192225], [6.187592, 6.188953, 4.129827], [4.125441, 4.126803, 8.254375], [4.123489, 6.188953, 10.314679], [6.187592, 4.12485, 10.314679], [6.187592, 6.188953, 8.254623], [4.139869, 8.236676, 0.005775], [4.125505, 10.312475, 2.068704], [6.187592, 8.253056, 2.069772], [6.187592, 10.321337, 0.005775], [4.125441, 8.251103, 4.130075], [4.123489, 10.311407, 6.192225], [6.187592, 8.251351, 6.192225], [6.187592, 10.311407, 4.128122], [4.125441, 8.251103, 8.254375], [4.125505, 10.312475, 10.315747], [6.187592, 8.253056, 10.314679], [6.187592, 10.311407, 8.256328], [8.27431, 0.002503, 0.005775], [8.249678, 2.065432, 2.068704], [10.305437, 0.002503, 2.07438], [10.305437, 2.071108, 0.005775], [8.235314, 0.002503, 4.144503], [8.251694, 2.0665, 6.192225], [10.319976, 0.002503, 6.192225], [10.311113, 2.065432, 4.130139], [8.235314, 0.002503, 8.239948], [8.249678, 2.065432, 10.315747], [10.305437, 0.002503, 10.310071], [10.311113, 2.065432, 8.254312], [8.235314, 4.141231, 0.005775], [8.251694, 6.188953, 2.069772], [10.311113, 4.126867, 2.068704], [10.319976, 6.188953, 0.005775], [8.249742, 4.126803, 4.130075], [8.24999, 6.188953, 6.192225], [10.310045, 4.12485, 6.192225], [10.310045, 6.188953, 4.128122], [8.249742, 4.126803, 8.254375], [8.251694, 6.188953, 10.314679], [10.311113, 4.126867, 10.315747], [10.310045, 6.188953, 8.256328], [8.235314, 8.236676, 0.005775], [8.249678, 10.312475, 2.068704], [10.311113, 8.25104, 2.068704], [10.305437, 10.306799, 0.005775], [8.249742, 8.251103, 4.130075], [8.251694, 10.311407, 6.192225], [10.310045, 8.253056, 6.192225], [10.311113, 10.312475, 4.130139], [8.249742, 8.251103, 8.254375], [8.249678, 10.312475, 10.315747], [10.311113, 8.25104, 10.315747], [10.311113, 10.312475, 8.254312]]}, "relaxed_by_dft_angstrom": {"symbols": ["Na", "Au", "Au", "Au", "Au", "Au", "Au", "Au", "Au", "Au", "Au", "Au", "Au", "Au", "Au", "Au", "Au", "Au", "Au", "Au", "Au", "Au", "Au", "Au", "Au", "Au", "Au", "Au", "Au", "Au", "Au", "Au", "Au", "Au", "Au", "Au", "Au", "Au", "Au", "Au", "Au", "Au", "Au", "Au", "Au", "Au", "Au", "Au", "Au", "Au", "Au", "Au", "Au", "Au", "Au", "Au", "Au", "Au", "Au", "Au", "Au", "Au", "Au", "Au", "Au", "Au", "Au", "Au", "Au", "Au", "Au", "Au", "Au", "Au", "Au", "Au", "Au", "Au", "Au", "Au", "Au", "Au", "Au", "Au", "Au", "Au", "Au", "Au", "Au", "Au", "Au", "Au", "Au", "Au", "Au", "Au", "Au", "Au", "Au", "Au", "Au", "Au", "Au", "Au", "Au", "Au", "Au", "Au"], "cell": [[12.3729, 0.0, 0.0], [0.0, 12.3729, 0.0], [0.0, 0.0, 12.3729]], "positions": [[0.001142, 0.002503, 0.005775], [0.001142, 2.071108, 2.07438], [2.069746, 0.002503, 2.07438], [2.069746, 2.071108, 0.005775], [0.001142, 0.002503, 4.105506], [0.001142, 2.056569, 6.192225], [2.055208, 0.002503, 6.192225], [2.06407, 2.065432, 4.130139], [0.001142, 0.002503, 8.278944], [0.001142, 2.071108, 10.310071], [2.069746, 0.002503, 10.310071], [2.06407, 2.065432, 8.254312], [0.001142, 4.102234, 0.005775], [0.001142, 6.188953, 2.059841], [2.06407, 4.126867, 2.068704], [2.055208, 6.188953, 0.005775], [0.001142, 4.141231, 4.144503], [0.001142, 6.188953, 6.192225], [2.065138, 4.12485, 6.192225], [2.065138, 6.188953, 4.128122], [0.001142, 4.141231, 8.239948], [0.001142, 6.188953, 10.324609], [2.06407, 4.126867, 10.315747], [2.065138, 6.188953, 8.256328], [0.001142, 8.275672, 0.005775], [0.001142, 10.306799, 2.07438], [2.06407, 8.25104, 2.068704], [2.069746, 10.306799, 0.005775], [0.001142, 8.236676, 4.144503], [0.001142, 10.321337, 6.192225], [2.065138, 8.253056, 6.192225], [2.06407, 10.312475, 4.130139], [0.001142, 8.236676, 8.239948], [0.001142, 10.306799, 10.310071], [2.06407, 8.25104, 10.315747], [2.06407, 10.312475, 8.254312], [4.100873, 0.002503, 0.005775], [4.125505, 2.065432, 2.068704], [6.187592, 0.002503, 2.059841], [6.187592, 2.056569, 0.005775], [4.139869, 0.002503, 4.144503], [4.123489, 2.0665, 6.192225], [6.187592, 0.002503, 6.192225], [6.187592, 2.0665, 4.128122], [4.139869, 0.002503, 8.239948], [4.125505, 2.065432, 10.315747], [6.187592, 0.002503, 10.324609], [6.187592, 2.0665, 8.256328], [4.139869, 4.141231, 0.005775], [4.123489, 6.188953, 2.069772], [6.187592, 4.12485, 2.069772], [6.187592, 6.188953, 0.005775], [4.125442, 4.126803, 4.130075], [4.125194, 6.188953, 6.192225], [6.187592, 4.126555, 6.192225], [6.187592, 6.188953, 4.129827], [4.125442, 4.126803, 8.254375], [4.123489, 6.188953, 10.314679], [6.187592, 4.12485, 10.314679], [6.187592, 6.188953, 8.254623], [4.139869, 8.236676, 0.005775], [4.125505, 10.312475, 2.068704], [6.187592, 8.253056, 2.069772], [6.187592, 10.321337, 0.005775], [4.125442, 8.251103, 4.130075], [4.123489, 10.311407, 6.192225], [6.187592, 8.251351, 6.192225], [6.187592, 10.311407, 4.128122], [4.125442, 8.251103, 8.254375], [4.125505, 10.312475, 10.315747], [6.187592, 8.253056, 10.314679], [6.187592, 10.311407, 8.256328], [8.27431, 0.002503, 0.005775], [8.249678, 2.065432, 2.068704], [10.305437, 0.002503, 2.07438], [10.305437, 2.071108, 0.005775], [8.235314, 0.002503, 4.144503], [8.251695, 2.0665, 6.192225], [10.319976, 0.002503, 6.192225], [10.311113, 2.065432, 4.130139], [8.235314, 0.002503, 8.239948], [8.249678, 2.065432, 10.315747], [10.305437, 0.002503, 10.310071], [10.311113, 2.065432, 8.254312], [8.235314, 4.141231, 0.005775], [8.251695, 6.188953, 2.069772], [10.311113, 4.126867, 2.068704], [10.319976, 6.188953, 0.005775], [8.249742, 4.126803, 4.130075], [8.24999, 6.188953, 6.192225], [10.310045, 4.12485, 6.192225], [10.310045, 6.188953, 4.128122], [8.249742, 4.126803, 8.254375], [8.251695, 6.188953, 10.314679], [10.311113, 4.126867, 10.315747], [10.310045, 6.188953, 8.256328], [8.235314, 8.236676, 0.005775], [8.249678, 10.312475, 2.068704], [10.311113, 8.25104, 2.068704], [10.305437, 10.306799, 0.005775], [8.249742, 8.251103, 4.130075], [8.251695, 10.311407, 6.192225], [10.310045, 8.253056, 6.192225], [10.311113, 10.312475, 4.130139], [8.249742, 8.251103, 8.254375], [8.249678, 10.312475, 10.315747], [10.311113, 8.25104, 10.315747], [10.311113, 10.312475, 8.254312]]}}, {"cell": "close-packed stack, pure, with no fault", "dft_version": "0.2.0", "k_mesh": [15, 15, 5], "energy_eV": -315924.10330173257, "stress_GPa": [[-0.015, 0.0, -0.0], [0.0, -0.015, -0.0], [-0.0, -0.0, -0.097]], "total_site_moment_bohr_magnetons": 0.0, "start_made_by": "the ideal lattice", "start_angstrom": {"symbols": ["Au", "Au", "Au", "Au", "Au", "Au", "Au", "Au", "Au", "Au", "Au", "Au", "Au", "Au", "Au", "Au", "Au", "Au", "Au", "Au", "Au", "Au", "Au", "Au"], "cell": [[5.832217, -0.0, -0.0], [2.916108, 5.050848, -0.0], [0.0, -0.0, 14.285955]], "positions": [[0.0, 0.0, 0.0], [1.458054, 2.525424, -0.0], [2.916108, -0.0, -0.0], [4.374163, 2.525424, -0.0], [1.458054, 0.841808, 2.380993], [2.916108, 3.367232, 2.380993], [4.374163, 0.841808, 2.380993], [5.832217, 3.367232, 2.380993], [2.916108, 1.683616, 4.761985], [4.374163, 4.20904, 4.761985], [5.832217, 1.683616, 4.761985], [7.290271, 4.20904, 4.761985], [4.374163, 2.525424, 7.142978], [2.916108, -0.0, 7.142978], [1.458054, 2.525424, 7.142978], [-0.0, -0.0, 7.142978], [5.832217, 3.367232, 9.52397], [4.374163, 0.841808, 9.52397], [2.916108, 3.367232, 9.52397], [1.458054, 0.841808, 9.52397], [7.290271, 4.20904, 11.904963], [5.832217, 1.683616, 11.904963], [4.374163, 4.20904, 11.904963], [2.916108, 1.683616, 11.904963]]}, "relaxed_by_dft_angstrom": {"symbols": ["Au", "Au", "Au", "Au", "Au", "Au", "Au", "Au", "Au", "Au", "Au", "Au", "Au", "Au", "Au", "Au", "Au", "Au", "Au", "Au", "Au", "Au", "Au", "Au"], "cell": [[5.832217, 0.0, 0.0], [2.916108, 5.050848, 0.0], [0.0, 0.0, 14.285955]], "positions": [[0.0, 0.0, 0.0], [1.458054, 2.525424, 0.0], [2.916109, 0.0, 0.0], [4.374163, 2.525424, 0.0], [1.458054, 0.841808, 2.380993], [2.916108, 3.367232, 2.380993], [4.374163, 0.841808, 2.380993], [5.832217, 3.367232, 2.380993], [2.916108, 1.683616, 4.761985], [4.374162, 4.20904, 4.761985], [5.832217, 1.683616, 4.761985], [7.290271, 4.20904, 4.761985], [4.374163, 2.525424, 7.142978], [2.916109, 0.0, 7.142978], [1.458054, 2.525424, 7.142978], [0.0, 0.0, 7.142978], [5.832217, 3.367232, 9.52397], [4.374163, 0.841808, 9.52397], [2.916108, 3.367232, 9.52397], [1.458054, 0.841808, 9.52397], [7.290271, 4.20904, 11.904963], [5.832217, 1.683616, 11.904963], [4.374162, 4.20904, 11.904963], [2.916108, 1.683616, 11.904963]]}}, {"cell": "close-packed stack, pure, with a fault", "dft_version": "0.2.0", "k_mesh": [15, 15, 5], "energy_eV": -315924.04367956345, "stress_GPa": [[0.1428, 0.0055, 0.0061], [0.0055, 0.1492, -0.0035], [0.0061, -0.0035, -0.6227]], "total_site_moment_bohr_magnetons": 0.0, "start_made_by": "the ideal lattice", "start_angstrom": {"symbols": ["Au", "Au", "Au", "Au", "Au", "Au", "Au", "Au", "Au", "Au", "Au", "Au", "Au", "Au", "Au", "Au", "Au", "Au", "Au", "Au", "Au", "Au", "Au", "Au"], "cell": [[5.832217, -0.0, -0.0], [2.916108, 5.050848, -0.0], [-1.458054, 0.841808, 14.285955]], "positions": [[0.0, 0.0, 0.0], [1.458054, 2.525424, -0.0], [2.916108, -0.0, -0.0], [4.374163, 2.525424, -0.0], [1.458054, 0.841808, 2.380993], [2.916108, 3.367232, 2.380993], [4.374163, 0.841808, 2.380993], [5.832217, 3.367232, 2.380993], [2.916108, 1.683616, 4.761985], [4.374163, 4.20904, 4.761985], [5.832217, 1.683616, 4.761985], [7.290271, 4.20904, 4.761985], [4.374163, 2.525424, 7.142978], [5.832217, 5.050848, 7.142978], [1.458054, 2.525424, 7.142978], [2.916108, 5.050848, 7.142978], [5.832217, 3.367232, 9.52397], [4.374163, 0.841808, 9.52397], [2.916108, 3.367232, 9.52397], [1.458054, 0.841808, 9.52397], [1.458054, 4.20904, 11.904963], [0.0, 1.683616, 11.904963], [4.374163, 4.20904, 11.904963], [2.916108, 1.683616, 11.904963]]}, "relaxed_by_dft_angstrom": {"symbols": ["Au", "Au", "Au", "Au", "Au", "Au", "Au", "Au", "Au", "Au", "Au", "Au", "Au", "Au", "Au", "Au", "Au", "Au", "Au", "Au", "Au", "Au", "Au", "Au"], "cell": [[5.832217, 0.0, 0.0], [2.916108, 5.050848, 0.0], [-1.458054, 0.841808, 14.285955]], "positions": [[-7.6e-05, 4.4e-05, 0.008715], [1.457978, 2.525468, 0.008715], [2.916033, 4.4e-05, 0.008715], [4.374087, 2.525468, 0.008715], [1.45807, 0.841799, 2.394103], [2.916124, 3.367223, 2.394103], [4.374178, 0.841799, 2.394103], [5.832232, 3.367223, 2.394103], [2.916099, 1.683621, 4.766628], [4.374153, 4.209045, 4.766628], [5.832208, 1.683621, 4.766628], [7.290262, 4.209045, 4.766628], [4.374172, 2.525419, 7.138335], [5.832226, 5.050843, 7.138335], [1.458063, 2.525419, 7.138335], [2.916117, 5.050843, 7.138335], [5.832201, 3.367241, 9.51086], [4.374147, 0.841817, 9.51086], [2.916093, 3.367241, 9.51086], [1.458039, 0.841817, 9.51086], [1.45813, 4.208996, 11.896248], [7.6e-05, 1.683572, 11.896248], [4.374238, 4.208996, 11.896248], [2.916184, 1.683572, 11.896248]]}}, {"cell": "close-packed stack, one Na, with no fault", "k_mesh": [15, 15, 5], "energy_eV": -304250.08791640744, "stress_GPa": [[0.301, -0.0, 0.0], [-0.0, 0.301, 0.0], [0.0, 0.0, -0.2494]], "total_site_moment_bohr_magnetons": 0.0, "start_made_by": "the ideal lattice", "start_angstrom": {"symbols": ["Na", "Au", "Au", "Au", "Au", "Au", "Au", "Au", "Au", "Au", "Au", "Au", "Au", "Au", "Au", "Au", "Au", "Au", "Au", "Au", "Au", "Au", "Au", "Au"], "cell": [[5.837874, 0.0, -0.0], [2.918937, 5.055747, -0.0], [0.0, 0.0, 14.299811]], "positions": [[0.0, 0.0, 0.0], [1.459468, 2.527873, -0.0], [2.918937, 0.0, -0.0], [4.378405, 2.527873, -0.0], [1.459468, 0.842624, 2.383302], [2.918937, 3.370498, 2.383302], [4.378405, 0.842624, 2.383302], [5.837874, 3.370498, 2.383302], [2.918937, 1.685249, 4.766604], [4.378405, 4.213122, 4.766604], [5.837874, 1.685249, 4.766604], [7.297342, 4.213122, 4.766604], [4.378405, 2.527873, 7.149906], [2.918937, 0.0, 7.149906], [1.459468, 2.527873, 7.149906], [0.0, 0.0, 7.149906], [5.837874, 3.370498, 9.533208], [4.378405, 0.842624, 9.533208], [2.918937, 3.370498, 9.533208], [1.459468, 0.842624, 9.533208], [7.297342, 4.213122, 11.91651], [5.837874, 1.685249, 11.91651], [4.378405, 4.213122, 11.91651], [2.918937, 1.685249, 11.91651]]}, "relaxed_by_dft_angstrom": {"symbols": ["Na", "Au", "Au", "Au", "Au", "Au", "Au", "Au", "Au", "Au", "Au", "Au", "Au", "Au", "Au", "Au", "Au", "Au", "Au", "Au", "Au", "Au", "Au", "Au"], "cell": [[5.837874, 0.0, 0.0], [2.918937, 5.055747, 0.0], [0.0, 0.0, 14.299811]], "positions": [[-0.0, -0.0, 0.0], [1.459468, 2.527873, 0.0], [2.918937, -0.0, 0.0], [4.378405, 2.527873, 0.0], [1.463044, 0.844689, 2.394062], [2.918937, 3.366369, 2.394062], [4.374829, 0.844689, 2.394062], [5.837874, 3.370498, 2.346422], [2.918937, 1.685249, 4.813129], [4.381316, 4.211442, 4.760193], [5.837874, 1.68861, 4.760193], [7.294431, 4.211442, 4.760193], [4.378405, 2.527873, 7.149906], [2.918937, -0.0, 7.149906], [1.459468, 2.527873, 7.149906], [-0.0, -0.0, 7.149906], [5.837874, 3.370498, 9.486683], [4.375494, 0.844305, 9.539618], [2.918937, 3.367136, 9.539618], [1.462379, 0.844305, 9.539618], [7.293766, 4.211058, 11.90575], [5.837874, 1.689378, 11.90575], [4.381981, 4.211058, 11.90575], [2.918937, 1.685249, 11.95339]]}}, {"cell": "close-packed stack, one Na in layer 1 from a fault", "k_mesh": [15, 15, 5], "energy_eV": -304250.0337161311, "stress_GPa": [[0.3647, 0.0082, 0.0192], [0.0082, 0.3742, -0.0111], [0.0192, -0.0111, -0.659]], "total_site_moment_bohr_magnetons": 0.0, "start_made_by": "the ideal lattice", "start_angstrom": {"symbols": ["Na", "Au", "Au", "Au", "Au", "Au", "Au", "Au", "Au", "Au", "Au", "Au", "Au", "Au", "Au", "Au", "Au", "Au", "Au", "Au", "Au", "Au", "Au", "Au"], "cell": [[5.837874, 0.0, -0.0], [2.918937, 5.055747, -0.0], [-1.459468, 0.842624, 14.299811]], "positions": [[0.0, 0.0, 0.0], [1.459468, 2.527873, -0.0], [2.918937, 0.0, -0.0], [4.378405, 2.527873, -0.0], [1.459468, 0.842624, 2.383302], [2.918937, 3.370498, 2.383302], [4.378405, 0.842624, 2.383302], [5.837874, 3.370498, 2.383302], [2.918937, 1.685249, 4.766604], [4.378405, 4.213122, 4.766604], [5.837874, 1.685249, 4.766604], [7.297342, 4.213122, 4.766604], [4.378405, 2.527873, 7.149906], [5.837874, 5.055747, 7.149906], [1.459468, 2.527873, 7.149906], [2.918937, 5.055747, 7.149906], [5.837874, 3.370498, 9.533208], [4.378405, 0.842624, 9.533208], [2.918937, 3.370498, 9.533208], [1.459468, 0.842624, 9.533208], [1.459468, 4.213122, 11.91651], [0.0, 1.685249, 11.91651], [4.378405, 4.213122, 11.91651], [2.918937, 1.685249, 11.91651]]}, "relaxed_by_dft_angstrom": {"symbols": ["Na", "Au", "Au", "Au", "Au", "Au", "Au", "Au", "Au", "Au", "Au", "Au", "Au", "Au", "Au", "Au", "Au", "Au", "Au", "Au", "Au", "Au", "Au", "Au"], "cell": [[5.837874, 0.0, 0.0], [2.918937, 5.055747, 0.0], [-1.459468, 0.842624, 14.299811]], "positions": [[-0.000114, 6.5e-05, -0.000694], [1.470539, 2.521482, 0.008959], [2.91929, 0.012269, 0.006963], [4.367957, 2.521433, 0.006963], [1.461657, 0.842647, 2.405795], [2.920011, 3.368591, 2.405795], [4.376321, 0.843828, 2.406528], [5.837385, 3.37078, 2.346688], [2.916961, 1.686389, 4.820984], [4.38267, 4.21066, 4.765641], [5.838431, 1.6922, 4.760893], [7.291601, 4.209164, 4.760893], [4.384387, 2.528031, 7.150462], [5.840728, 5.050487, 7.150462], [1.453994, 2.531034, 7.158483], [2.916175, 5.057341, 7.131645], [5.831105, 3.374406, 9.519926], [4.378895, 0.842341, 9.527217], [2.924758, 3.375476, 9.510699], [1.458068, 0.835093, 9.510699], [1.460537, 4.208174, 11.900535], [0.004819, 1.686798, 11.900535], [4.378513, 4.21306, 11.94343], [2.915542, 1.687209, 11.898617]]}}, {"cell": "close-packed stack, one Na in layer 2 from a fault", "k_mesh": [15, 15, 5], "energy_eV": -304250.0293776009, "stress_GPa": [[0.4337, 0.0107, 0.0188], [0.0107, 0.4461, -0.0109], [0.0188, -0.0109, -0.6635]], "total_site_moment_bohr_magnetons": 0.0, "start_made_by": "the ideal lattice", "start_angstrom": {"symbols": ["Au", "Au", "Au", "Au", "Na", "Au", "Au", "Au", "Au", "Au", "Au", "Au", "Au", "Au", "Au", "Au", "Au", "Au", "Au", "Au", "Au", "Au", "Au", "Au"], "cell": [[5.837874, 0.0, -0.0], [2.918937, 5.055747, -0.0], [-1.459468, 0.842624, 14.299811]], "positions": [[0.0, 0.0, 0.0], [1.459468, 2.527873, -0.0], [2.918937, 0.0, -0.0], [4.378405, 2.527873, -0.0], [1.459468, 0.842624, 2.383302], [2.918937, 3.370498, 2.383302], [4.378405, 0.842624, 2.383302], [5.837874, 3.370498, 2.383302], [2.918937, 1.685249, 4.766604], [4.378405, 4.213122, 4.766604], [5.837874, 1.685249, 4.766604], [7.297342, 4.213122, 4.766604], [4.378405, 2.527873, 7.149906], [5.837874, 5.055747, 7.149906], [1.459468, 2.527873, 7.149906], [2.918937, 5.055747, 7.149906], [5.837874, 3.370498, 9.533208], [4.378405, 0.842624, 9.533208], [2.918937, 3.370498, 9.533208], [1.459468, 0.842624, 9.533208], [1.459468, 4.213122, 11.91651], [0.0, 1.685249, 11.91651], [4.378405, 4.213122, 11.91651], [2.918937, 1.685249, 11.91651]]}, "relaxed_by_dft_angstrom": {"symbols": ["Au", "Au", "Au", "Au", "Na", "Au", "Au", "Au", "Au", "Au", "Au", "Au", "Au", "Au", "Au", "Au", "Au", "Au", "Au", "Au", "Au", "Au", "Au", "Au"], "cell": [[5.837874, 0.0, 0.0], [2.918937, 5.055747, 0.0], [-1.459468, 0.842624, 14.299811]], "positions": [[-0.005607, -0.002277, 0.003202], [1.458637, 2.533868, 0.003202], [2.924652, -0.0033, 0.001314], [4.378615, 2.527752, 0.02952], [1.46008, 0.842271, 2.386868], [2.921101, 3.369248, 2.39448], [4.378602, 0.844523, 2.393661], [5.836327, 3.369378, 2.393661], [2.92282, 1.686233, 4.779393], [4.379494, 4.209267, 4.779393], [5.834034, 1.687466, 4.777906], [7.297251, 4.213175, 4.735195], [4.379811, 2.527062, 7.196809], [5.84075, 5.054086, 7.144344], [1.459034, 2.531418, 7.13596], [2.91565, 5.054351, 7.13596], [5.843507, 3.37144, 9.530799], [4.380406, 0.837274, 9.530799], [2.911897, 3.374562, 9.517588], [1.456334, 0.844434, 9.514647], [1.465052, 4.209898, 11.904871], [-2.7e-05, 1.685264, 11.918571], [4.373304, 4.210676, 11.894989], [2.918504, 1.69089, 11.894989]]}}, {"cell": "close-packed stack, one Na in layer 3 from a fault", "k_mesh": [15, 15, 5], "energy_eV": -304250.02280172426, "stress_GPa": [[0.4574, 0.0086, 0.0163], [0.0086, 0.4673, -0.0094], [0.0163, -0.0094, -0.7217]], "total_site_moment_bohr_magnetons": 0.0, "start_made_by": "the ideal lattice", "start_angstrom": {"symbols": ["Au", "Au", "Au", "Au", "Au", "Au", "Au", "Au", "Na", "Au", "Au", "Au", "Au", "Au", "Au", "Au", "Au", "Au", "Au", "Au", "Au", "Au", "Au", "Au"], "cell": [[5.837874, 0.0, -0.0], [2.918937, 5.055747, -0.0], [-1.459468, 0.842624, 14.299811]], "positions": [[0.0, 0.0, 0.0], [1.459468, 2.527873, -0.0], [2.918937, 0.0, -0.0], [4.378405, 2.527873, -0.0], [1.459468, 0.842624, 2.383302], [2.918937, 3.370498, 2.383302], [4.378405, 0.842624, 2.383302], [5.837874, 3.370498, 2.383302], [2.918937, 1.685249, 4.766604], [4.378405, 4.213122, 4.766604], [5.837874, 1.685249, 4.766604], [7.297342, 4.213122, 4.766604], [4.378405, 2.527873, 7.149906], [5.837874, 5.055747, 7.149906], [1.459468, 2.527873, 7.149906], [2.918937, 5.055747, 7.149906], [5.837874, 3.370498, 9.533208], [4.378405, 0.842624, 9.533208], [2.918937, 3.370498, 9.533208], [1.459468, 0.842624, 9.533208], [1.459468, 4.213122, 11.91651], [0.0, 1.685249, 11.91651], [4.378405, 4.213122, 11.91651], [2.918937, 1.685249, 11.91651]]}, "relaxed_by_dft_angstrom": {"symbols": ["Au", "Au", "Au", "Au", "Au", "Au", "Au", "Au", "Na", "Au", "Au", "Au", "Au", "Au", "Au", "Au", "Au", "Au", "Au", "Au", "Au", "Au", "Au", "Au"], "cell": [[5.837874, 0.0, 0.0], [2.918937, 5.055747, 0.0], [-1.459468, 0.842624, 14.299811]], "positions": [[-0.001749, 0.00101, -0.046751], [1.458618, 2.528364, 0.01508], [2.920266, -0.001736, 0.018296], [4.380573, 2.52759, 0.018296], [1.455293, 0.840479, 2.384654], [2.918707, 3.375186, 2.384654], [4.383207, 0.839852, 2.385045], [5.838201, 3.370309, 2.430467], [2.918312, 1.685609, 4.769285], [4.377951, 4.213384, 4.770118], [5.837179, 1.685157, 4.770883], [7.297074, 4.213769, 4.770883], [4.382194, 2.529964, 7.15586], [5.837958, 5.05142, 7.15586], [1.454492, 2.530746, 7.15543], [2.918888, 5.055775, 7.112004], [5.834871, 3.372231, 9.573948], [4.380839, 0.841219, 9.515575], [2.919592, 3.37541, 9.512355], [1.455541, 0.8396, 9.512355], [1.466739, 4.208837, 11.907918], [0.007346, 1.681094, 11.907918], [4.374112, 4.215601, 11.925438], [2.914025, 1.688085, 11.892549]]}}], "run_times": ["r²SCAN equation of state in the DFT code (1 atoms): 14 s on 16 vCPUs (Intel Xeon).", "vibrations with the learned potential PET-OMat (108 atoms): 68 s on 16 vCPUs (Intel Xeon).", "search for sites, and vibrations, with the learned potential PET-OMat (108 atoms): 78 s on 16 vCPUs (AMD EPYC).", "r²SCAN relaxation, 4 runs (24 to 108 atoms): 36 to 328 s each on 16 vCPUs (AMD EPYC, Intel Xeon).", "r²SCAN relaxation, 4 runs (24 atoms): 57 to 778 s each on 60 vCPUs (AMD EPYC).", "search for states of lower symmetry with the learned potential PET-OMat (24 atoms): 15 s on 16 vCPUs (AMD EPYC)."]}